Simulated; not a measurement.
{"formula": "BaPd2As2", "space_group": "I4/mmm", "property": "relaxed structure and ground state", "method": {"name": "rev-vdW-DF2", "program": "VASP 6.6.1", "in_general": "The crystal is relaxed with density functional theory in VASP, a plane-wave PAW code, using rev-vdW-DF2, a nonlocal van der Waals functional, with spin. DFT starts from a learned potential's guess (PET-MAD or PET-OMat) where that lies near the starting structure, and from the starting structure too where the guess goes far. A few collinear magnetic orders are tried wherever a moment survives, and the relaxation keeps the starting symmetry unless such an order lowers it. All this is at 0 K, for perfectly ordered crystals, without zero-point energy, spin–orbit coupling or a Hubbard U. VASP gives the energies, forces and stresses, and our own optimiser moves the atoms and the cell, with the stress corrected for the finite cutoff."}, "values": {"volume_Å3_per_atom": 21.2, "density_g_per_cm3": 7.83, "formation_energy_eV_per_atom": -0.775, "band_gap_eV": 0.0, "magnetic_order": "none"}, "structure": {"cell": {"a": 4.509, "c": 10.427}, "sites": [["Ba", "2a", 0, 0, 0], ["Pd", "4d", 0, 0.5, 0.25], ["As", "4e", 0, 0, 0.3701]], "relaxed_in": "rev-vdW-DF2", "starting_structure": "a calculated one from the Materials Project", "before_relaxation": {"space_group": "I4/mmm", "cell": {"a": 4.531, "c": 10.696}, "sites": [["Ba", "2a", 0, 0, 0], ["Pd", "4d", 0, 0.5, 0.25], ["As", "4e", 0, 0, 0.3681]]}}, "notes_on_the_results": {"notes": ["Relaxed BaPd₂As₂: space group I4/mmm, 5 atoms in the primitive cell, 21.20 Å³ per atom, 7.83 g/cm³", "Neighbours: Ba has 8 Pd at 3.45 Å and 8 As at 3.46 Å [2 more As at 3.86 Å]. Pd has 4 As at 2.58 Å, 4 Pd at 3.19 Å and 4 Ba at 3.45 Å [PdAs₄ tetrahedron, angles 104 to 122°]. As has 4 Pd at 2.58 Å, 1 As at 2.71 Å and 4 Ba at 3.46 Å.", "Formation energy: −0.775 eV per atom, from bcc Ba (space group Im-3m), fcc Pd (space group Fm-3m, ferromagnetic in rev-vdW-DF2, unlike the real metal) and grey As (space group R-3m).", "Magnetism: no moments. No lower state came from starting with parallel spins.", "Band gap (rev-vdW-DF2): none, so it is a metal. The density of states at the Fermi level, averaged over about 0.1 eV, is 0.44 per eV per atom."]}, "run_times": {"this_calculation": ["The learned potential PET-MAD, first guess at the structure, which DFT may not use (5 atoms): 16 s on 4 vCPUs (Intel Xeon).", "VASP, rev-vdW-DF2 single point, 4 runs (5 atoms): from 26 s (200 k-points, light settings) to 46 s (512 k-points) on 16 vCPUs, summing to 2.6 min.", "The learned potential PET-OMat, finite-difference Hessian to precondition DFT's relaxation, 2 runs (5 atoms): 7 to 9 s each on 4 vCPUs (Intel Xeon).", "VASP, rev-vdW-DF2 relaxation, 2 runs (5 atoms): 2.3 min (512 k-points, 3 steps) and 3.3 min (200 k-points, 5 steps) on 16 vCPUs.", "VASP, rev-vdW-DF2 single point with band energies (5 atoms, 400 k-points, bands at 111 k-points): 82 s on 16 vCPUs (Intel Xeon).", "Together these used 2.6 vCPU-hours."]}}